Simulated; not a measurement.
{"fragment": "cyclo[C(CH3)(SiCl2)CHCHCHCH]", "formula": "SiC6H7Cl2", "face": "ZrSi₂(021)", "about": "Part of a network of reactions for the thermal atomic layer deposition of ZrSi2 on itself. The slab was cut from the crystal at rev-vdW-DF2's lattice (a = 3.698, b = 14.789, c = 3.674 Å), and is 8.9 Å thick, with its lowest 56% of atoms held and Si outermost. In rev-vdW-DF2 it had the lowest surface energy, by only 2.8%, of 36 endings of 9 low-index faces that aren't polar, each in its smallest cell, at chemical potentials midway between those of the film's equilibria with its two neighbouring solids. In rev-vdW-DF2's tests of this slab with Cl, CO and an adatom, a finer k-mesh than the energies' moved an energy of adsorption by up to 0.02 eV (1.3%), a wider cell (where the site was the same) by 0.03 eV (2.3%), and more held layers by 0.10 eV (7.1%), where the percentages are of those energies' mean size. By rev-vdW-DF2's static energies this ending would take up more Si even at the film's Si-poor limit, so a lone fragment here binds to a face that would probably be partly covered.", "method": "Plane-wave PAW DFT. rev-vdW-DF2 made the structures and vibrations, from starts that learned potentials proposed, and r²SCAN+rVV10, optB88-vdW and RPBE are single points on those structures. optB88-vdW is close kin to rev-vdW-DF2, so their agreement shows little, and RPBE has no dispersion, so it binds large fragments too weakly. A star marks what is adsorbed. Each fragment is alone in its cell on a clean face, where a film that grows is crowded and rough. Energies are electronic, with no zero-point energy unless they say so. The slab is Zr18Si36, with its lowest 30 atoms held, in a cell of 0.92 nm² by 27.5 Å, with a dipole correction. Its k-mesh is 2×2 shifted for structures and 3×3 for energies, which are extrapolated from a Gaussian smearing of 0.2 eV. Each energy had a search for lower electronic states. rev-vdW-DF2's also tested for a magnet, and the other methods have spin only where it found one. Free molecules and solids were relaxed in rev-vdW-DF2 too, in cells and meshes of their own, and each method has one cutoff for them and the slab. Atoms count as bonded within 1.22 times the sum of their covalent radii plus 0.1 Å, and hollows of different stacking aren't told apart. Wavenumbers are with the slab held still, so by the reduced mass the stretch of a bond to one of its atoms is too low, by up to about half where that atom is much the lighter.", "search": "The learned potential PET-MAD relaxed 112 starts, which were made by docking it at random sites. It then tried 96 changes to the lowest. Another learned potential relaxed 144 more starts. DFT relaxed 5 of the proposed structures.", "known_errors": ["Against 9 binding energies of H, O and small molecules on Ru, Rh and Ir, derived from measurements, the mean absolute error was 0.33 eV (29% of the mean size) in rev-vdW-DF2, 0.49 (43%) in r²SCAN+rVV10, 0.33 (29%) in optB88-vdW and 0.29 (25%) in RPBE. In rev-vdW-DF2, all of them were too strong. RPBE's error is mostly that of NH₃ and two alkanes, which it binds too weakly or not at all. In rev-vdW-DF2, 7 differences between them of over 0.2 eV (0.61 on average) were 25% off, and 100% had the right sign. So rev-vdW-DF2 missed our pass mark (0.2 eV and 25%, with differences under 50% off and 85% right in sign). Trends between faces are barely tested. No measured case had a halogen, a precursor or a large ligand, or was on Mo or a compound.", "A random 75 early fragments were searched again, about three times as hard and from another seed. In rev-vdW-DF2 that found a state over 0.1 eV lower (3% of a mean formation energy) in 6 of them, by at most 0.8 eV. The larger ones among them had had about 50 to 65 starts on PET-MAD, where later ones have 112."], "first_starts_that_became_something_else_on_PET-MAD": {"(MeCp)* + SiCl2*": 6, "cyclo[C(CH3)(SiCl)CHCHCHCH]* + Cl*": 5, "cyclo[C(CH3)CH(SiCl2)CHCHCH]*": 4, "[CH3][C]12[CH][CH][CH][CH]1[Si]2([Cl])[Cl]*": 3, "others": 7}, "formation_energy_eV": {"reaction": "6 CH4(g) + SiH4(g) + 2 HCl(g) → cyclo[C(CH3)(SiCl2)CHCHCHCH]* + 11.5 H2(g)", "rev-vdW-DF2": 3.4, "r²SCAN+rVV10": 4.06, "optB88-vdW": 3.35, "RPBE": 6.28, "range": "2.93 eV, 69% of their mean size (0.71 eV without RPBE)", "signs": "agree"}, "in_rev-vdW-DF2": {"bonded": "Si to 1 Si; Cl to 1 Zr; C to 1 Si; C to 1 Si and 1 Zr", "bonds_to_the_slab_Å": {"Si6–Si(s)": [2.31], "Cl8–Zr(s)": [2.87], "C13–Si(s)": [2.11], "C15–Si(s)": [1.97], "C15–Zr(s)": [2.84]}, "own_bonds_Å": {"C1–C5": 1.55, "C5–Si6": 1.93, "Si6–Cl7": 2.09, "Si6–Cl8": 2.15, "C5–C9": 1.51, "C9–C11": 1.35, "C11–C13": 1.45, "C5–C15": 1.56, "C13–C15": 1.51}, "bader_charge_e": -1.23, "bader_charges_e": {"C1": 0.02, "C5": -0.59, "Si6": 1.65, "Cl7": -0.75, "Cl8": -0.76, "C9": -0.06, "C11": -0.02, "C13": -0.33, "C15": -0.57}, "work_function_eV": {"clean": 4.95, "with_it": 4.29}, "d_band_centre_of_the_bonded_atoms_when_clean_eV": 1.31, "largest_move_of_a_slab_atom_Å": 0.25, "wavenumbers_cm-1": "50 59 73 96 126 126 147 171 187 219 228 262 288 319 353 426 453 502 543 557 713 747 779 784 833 889 914 933 975 1022 1031 1072 1094 1125 1173 1253 1329 1351 1434 1438 1528 2775 2930 3002 3008 3014 3103 3127", "poses_and_their_eV_above_it_on_the_structures_mesh": [["Si to 1 Si; Cl to 1 Zr; C to 1 Si; C to 1 Si and 1 Zr", 0.0], ["Si to 1 Si; Cl to 1 Zr; C to 1 Zr (×3); C to 1 Si", 0.11], ["Si to 1 Si; Cl to 1 Zr", 0.21]], "structure_Å": "C1 0.00 0.00 3.35; H2 -0.73 0.74 2.99; H3 0.61 0.47 4.14; H4 -0.54 -0.85 3.79; C5 0.89 -0.52 2.19; Si6 2.00 0.93 1.56; Cl7 3.53 1.16 2.97; Cl8 0.88 2.74 1.84; C9 1.78 -1.63 2.70; H10 2.61 -1.45 3.39; C11 1.36 -2.84 2.28; H12 1.80 -3.80 2.58; C13 0.26 -2.72 1.35; H14 -0.55 -3.45 1.31; C15 -0.01 -1.25 1.16; H16 -1.08 -0.96 1.24; Si(s) 2.80 1.10 -0.59; Zr(s) 0.48 2.74 -1.00; Si(s) 0.79 -1.91 -0.52; Zr(s) -1.53 -0.35 -1.06"}, "run_times": ["a search for a fragment's poses with the learned potential PET-MAD (70 atoms): 462 s on 16 vCPUs (Intel Xeon).", "relaxations with a learned potential, and not DFT (70 atoms): 25 s on one shared H100.", "rev-vdW-DF2 relaxation of a slab, 6 runs (54 to 70 atoms): 18 to 245 s each on 16 vCPUs (AMD EPYC, Intel Xeon).", "rev-vdW-DF2 single point on a slab, with a search for lower electronic states, 3 runs (54 to 70 atoms): 10 to 330 s each on 16 vCPUs (AMD EPYC, Intel Xeon).", "r²SCAN+rVV10 single point on a slab, with a search for lower electronic states, 2 runs (54 to 70 atoms): 75 to 227 s each on 16 vCPUs (Intel Xeon).", "optB88-vdW single point on a slab, with a search for lower electronic states, 2 runs (54 to 70 atoms): 32 to 75 s each on 16 vCPUs (AMD EPYC, Intel Xeon).", "RPBE single point on a slab, with a search for lower electronic states, 2 runs (54 to 70 atoms): 42 to 70 s each on 16 vCPUs (Intel Xeon).", "rev-vdW-DF2 force constants of an adsorbate by finite differences in the DFT code, 3 runs (70 atoms): 232 to 700 s each on 16 vCPUs (AMD EPYC)."]}